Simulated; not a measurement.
{"material": "amorphous SiO₂/largely crystalline HfO₂ with an oxide layer of 75% Ti and 25% Lu", "family": "dipole layers between amorphous silica and largely crystalline hafnia", "design": {"dopant": "Ti", "codopant": "Lu", "share": 25}, "added_cations_1e14_per_cm2": {"Lu": 1.81, "Ti": 5.44}, "method": "Learned potentials made this structure. NEP89 quenched the two films, and PET-MAD relaxed them, and then, with every mass set to 25 u, melted the middle of the stack at 5000 K, held it at 3200 K for 4.5 ps, cooled it to 1400 K in 9 ps and then to 100 K, and relaxed it. r²SCAN at 500 eV (PAW, Γ point, dipole correction) then relaxed it for up to 12 steps, towards 0.12 eV/Å. Atoms tagged 0 stayed where the potentials put them, and those tagged 2 moved as one body. The undoped stacks' and crystalline oxides' values were calculated beforehand in the DFT code, with the same PAW files. A threshold shift is the vacuum step of a blank, which is the same stack with a layer of HfO₂, less this stack's.", "check_against_measurements": "This method missed its check: for six elements, differences between mean shifts were 0.32 V off, where 0.25 was allowed and predicting no change gives 0.44. That supports a large change's direction, and not its size. The other quantities are unchecked. No measured shift was compared for Lu. Measured with Ti alone, in other stacks: about +0.25 V for 1 nm of its oxide (Maeng et al., Applied Physics Letters 96, 082905, 2010).", "limits": "There is no silicon channel, gate metal or fixed charge, and the layer was put at the interface by hand. The potentials have no explicit long-range electrostatics. PET-MAD's energies favour large dipoles more than r²SCAN's do, so it probably exaggerates differences between layers. The slab's free faces can set its gap. The melt's height is fixed by an assumed volume for each oxide, which the added thickness mostly repeats.", "note": "This is one small glass. Its step scatters from glass to glass by 0.6 to 1.2 V, depending on the layer, so only the mean of many is a prediction. A state's shares are as the DFT code divides it among the atoms, and another division would give other shares.", "zero_of_the_shifts": "The blank only adds HfO₂ to HfO₂, which should shift nothing, yet its vacuum step lies 0.26 ± 0.05 V from that of the stack with no layer, for an unknown cause. So the zero of these shifts is unsure by about that much, and those from the blank were mostly more negative than the measured ones. This layer's mean shift is negative from the blank and positive from the stack with no layer, so the calculation doesn't show which way it moves a threshold.", "threshold_shift_of_all_cells_V": {"mean": -0.099, "standard_error": 0.064, "cells": 126, "mean_from_the_stack_with_no_layer": 0.167}, "r2SCAN": {"vacuum_step_hafnia_less_silica_eV": -2.408, "slab_gap_eV": 3.247, "highest_filled_state_shares": {"O": 0.92, "Si": 0.01, "Hf": 0.02, "Lu": 0.01, "Ti": 0.04}, "lowest_empty_state_shares": {"O": 0.23, "Si": 0.0, "Hf": 0.04, "Lu": 0.0, "Ti": 0.73}, "threshold_shift_V": 0.946, "largest_force_left_eV_per_angstrom": 0.037, "dopants": {"Lu": {"effective_coordination_number": 5.56, "oxygen_bond_angstrom": 2.217, "share_of_its_oxygens_on_Si": 0.42, "share_of_its_oxygens_on_Hf": 0.5}, "Ti": {"effective_coordination_number": 4.12, "oxygen_bond_angstrom": 1.855, "share_of_its_oxygens_on_Si": 0.46, "share_of_its_oxygens_on_Hf": 0.38}}, "Si_O_Si_bridges": 38, "oxygens_on_one_Si": 20, "O_O_bonds": 0}, "structure_from_the_learned_potentials": {"cell_angstrom": [10.5, 10.5, 29.0], "elements": "O Si O O O O O O O O O O O Si Si Si O O Si Si O O O O Si Si O Si Si O Si O Si O O O O Si O Si Si O O O Si O O O O O Si O O O O O O O Si O Si O Si O O Si Si Si Si O O O Hf O O Hf Hf O O O O O O O O O O O O Hf O O O Hf O Hf O O O O O O Hf O Hf O O Hf Hf Hf O O Hf O O O Hf Hf O O O O Hf O Hf Hf O Hf O Hf O Hf O O Hf Hf O O O Hf O O O Hf Lu O O O O Lu O O O O Ti Ti O O O Ti Ti O O O O Ti Ti", "tags": "01100111000100001100110111110001100100111000001010010110000111100011001111121122222111212221111211212221112211212222112211212122112221122211121211111111111111111111111", "positions_angstrom": [[9.02, 7.674, 6.095], [8.624, 6.397, 13.991], [3.131, 6.945, 10.864], [6.569, 7.898, 8.704], [5.704, 0.952, 7.746], [0.015, 8.811, 11.92], [7.697, 3.247, 15.941], [2.746, 1.902, 9.35], [7.184, 9.766, 6.157], [5.627, 4.313, 5.529], [6.888, 3.154, 7.413], [9.484, 6.503, 12.625], [9.786, 10.264, 6.054], [10.114, 6.482, 6.433], [3.222, 9.884, 6.375], [6.782, 3.162, 5.785], [7.223, 5.927, 16.537], [10.07, 3.2, 13.294], [4.653, 4.762, 6.794], [9.652, 3.538, 6.069], [5.564, 6.179, 10.358], [0.609, 6.651, 10.514], [3.261, 10.345, 7.927], [5.974, 2.607, 9.761], [5.924, 4.915, 13.153], [2.058, 6.288, 9.852], [1.82, 10.158, 10.364], [8.286, 4.742, 16.311], [9.175, 4.836, 8.691], [6.327, 1.685, 5.294], [5.993, 0.391, 6.222], [5.173, 8.205, 12.11], [4.614, 6.85, 11.506], [0.166, 2.249, 5.928], [3.303, 5.57, 6.37], [7.044, 6.079, 13.581], [5.41, 5.811, 7.76], [2.508, 6.942, 6.787], [2.083, 8.356, 15.098], [5.562, 2.848, 11.289], [7.789, 8.79, 9.429], [2.224, 7.022, 8.379], [3.272, 8.268, 6.294], [9.987, 6.098, 8.025], [8.67, 9.215, 6.585], [1.891, 0.118, 5.753], [8.644, 7.768, 10.41], [4.352, 3.371, 7.631], [6.002, 1.544, 12.16], [10.084, 5.055, 5.622], [0.534, 0.724, 6.457], [9.634, 4.19, 10.151], [1.067, 7.062, 6.075], [1.421, 2.694, 11.382], [6.459, 4.09, 11.848], [8.748, 9.251, 8.207], [8.274, 3.358, 5.213], [9.363, 3.619, 7.652], [5.638, 2.512, 8.219], [3.983, 3.202, 11.286], [1.784, 9.958, 14.967], [4.614, 5.768, 12.752], [9.93, 7.403, 11.33], [4.597, 10.316, 5.654], [0.81, 0.624, 8.086], [6.348, 6.304, 8.96], [2.623, 3.146, 10.392], [1.829, 3.976, 16.43], [2.168, 0.381, 8.976], [7.698, 5.417, 8.955], [3.028, 0.147, 15.751], [2.3, 4.65, 9.778], [6.352, 1.942, 14.492], [7.376, 0.742, 19.36], [7.131, 8.837, 20.167], [1.918, 0.811, 23.354], [1.72, 10.07, 19.548], [7.301, 6.239, 19.319], [3.668, 7.21, 23.786], [3.667, 10.017, 23.727], [7.166, 10.019, 23.734], [7.169, 1.96, 23.785], [3.668, 4.767, 23.732], [2.334, 8.944, 18.024], [5.598, 3.76, 14.218], [1.611, 5.427, 15.8], [8.908, 4.814, 21.778], [9.086, 4.519, 17.734], [8.917, 7.535, 21.97], [8.917, 0.813, 23.357], [5.416, 10.062, 21.773], [2.367, 6.538, 18.081], [10.476, 3.519, 20.063], [5.613, 10.204, 19.751], [0.155, 8.84, 20.132], [1.918, 6.062, 23.359], [8.484, 7.877, 14.697], [8.259, 0.029, 15.595], [8.907, 10.063, 21.772], [5.818, 8.357, 15.867], [7.166, 4.77, 23.74], [5.417, 4.814, 21.777], [5.419, 0.812, 23.358], [5.527, 3.786, 18.104], [3.674, 2.767, 18.269], [0.118, 6.145, 19.808], [3.668, 1.958, 23.784], [0.169, 3.398, 22.258], [6.714, 7.513, 17.555], [1.91, 5.366, 19.723], [1.916, 4.809, 21.776], [5.96, 1.372, 16.538], [3.67, 8.648, 22.256], [1.919, 2.283, 21.967], [5.418, 7.535, 21.973], [1.915, 10.058, 21.771], [8.957, 5.113, 19.681], [0.211, 2.402, 18.399], [0.166, 10.017, 23.724], [0.169, 7.21, 23.784], [3.667, 9.179, 20.157], [2.128, 1.429, 18.686], [0.168, 8.647, 22.254], [0.62, 2.88, 16.285], [7.168, 3.403, 22.261], [8.891, 9.767, 19.557], [7.169, 7.211, 23.787], [3.669, 3.399, 22.258], [5.044, 6.555, 18.171], [7.042, 2.298, 18.07], [0.17, 1.958, 23.783], [8.917, 6.064, 23.362], [5.42, 2.285, 21.972], [3.663, 3.839, 20.015], [5.551, 5.111, 19.618], [5.419, 6.063, 23.362], [8.918, 2.287, 21.97], [0.167, 4.768, 23.729], [10.421, 7.667, 16.646], [4.881, 10.164, 16.228], [4.907, 1.313, 18.86], [1.918, 7.532, 21.969], [8.975, 1.852, 17.586], [7.168, 8.652, 22.258], [9.516, 1.86, 15.18], [9.161, 5.268, 15.023], [3.635, 6.475, 20.196], [5.218, 9.087, 18.124], [10.399, 0.638, 19.357], [6.349, 8.591, 13.76], [3.267, 3.257, 16.352], [8.375, 8.857, 17.738], [1.615, 0.011, 13.419], [5.507, 0.04, 14.385], [10.147, 3.02, 11.603], [9.226, 9.141, 15.948], [7.229, 3.666, 20.009], [7.847, 9.662, 12.781], [8.036, 1.71, 13.589], [7.749, 0.555, 11.853], [1.55, 7.205, 16.455], [9.698, 1.07, 11.507], [0.286, 10.319, 15.602], [7.402, 10.137, 10.241], [1.752, 4.016, 18.149], [0.738, 10.417, 11.815], [3.672, 7.716, 18.792]]}, "structure_after_r2SCAN": {"cell_angstrom": [10.5, 10.5, 29.0], "elements": "O Si O O O O O O O O O O O Si Si Si O O Si Si O O O O Si Si O Si Si O Si O Si O O O O Si O Si Si O O O Si O O O O O Si O O O O O O O Si O Si O Si O O Si Si Si Si O O O Hf O O Hf Hf O O O O O O O O O O O O Hf O O O Hf O Hf O O O O O O Hf O Hf O O Hf Hf Hf O O Hf O O O Hf Hf O O O O Hf O Hf Hf O Hf O Hf O Hf O O Hf Hf O O O Hf O O O Hf Lu O O O O Lu O O O O Ti Ti O O O Ti Ti O O O O Ti Ti", "tags": "01100111000100001100110111110001100100111000001010010110000111100011001111121122222111212221111211212221112211212222112211212122112221122211121211111111111111111111111", "positions_angstrom": [[9.02, 7.674, 6.095], [8.492, 6.391, 13.864], [3.043, 6.935, 10.836], [6.569, 7.898, 8.704], [5.704, 0.952, 7.746], [-0.054, 8.823, 11.895], [7.449, 3.263, 15.75], [2.722, 1.908, 9.33], [7.184, 9.766, 6.157], [5.627, 4.313, 5.529], [6.888, 3.154, 7.413], [9.419, 6.485, 12.552], [9.786, 10.264, 6.054], [10.114, 6.482, 6.433], [3.222, 9.884, 6.375], [6.782, 3.162, 5.785], [7.0, 5.934, 16.393], [9.969, 3.181, 13.247], [4.653, 4.762, 6.794], [9.652, 3.538, 6.069], [5.518, 6.17, 10.331], [0.533, 6.674, 10.46], [3.261, 10.345, 7.927], [5.972, 2.608, 9.756], [5.774, 4.94, 13.078], [1.982, 6.288, 9.819], [1.798, 10.16, 10.361], [8.046, 4.739, 16.14], [9.175, 4.836, 8.691], [6.327, 1.685, 5.294], [5.993, 0.391, 6.222], [5.099, 8.254, 11.968], [4.537, 6.875, 11.425], [0.166, 2.249, 5.928], [3.303, 5.57, 6.37], [6.922, 6.079, 13.464], [5.41, 5.811, 7.76], [2.508, 6.942, 6.787], [1.82, 8.394, 14.937], [5.446, 2.882, 11.236], [7.75, 8.814, 9.398], [2.224, 7.022, 8.379], [3.272, 8.268, 6.294], [9.987, 6.098, 8.025], [8.67, 9.215, 6.585], [1.891, 0.118, 5.753], [8.573, 7.81, 10.41], [4.352, 3.371, 7.631], [5.8, 1.551, 12.095], [10.084, 5.055, 5.622], [0.534, 0.724, 6.457], [9.619, 4.206, 10.151], [1.067, 7.062, 6.075], [1.352, 2.672, 11.337], [6.358, 4.097, 11.811], [8.748, 9.251, 8.207], [8.274, 3.358, 5.213], [9.363, 3.619, 7.652], [5.638, 2.512, 8.219], [3.893, 3.294, 11.209], [1.546, 10.002, 14.884], [4.496, 5.83, 12.696], [9.871, 7.42, 11.288], [4.597, 10.316, 5.654], [0.81, 0.624, 8.086], [6.348, 6.304, 8.96], [2.531, 3.166, 10.335], [1.523, 3.987, 16.2], [2.168, 0.381, 8.976], [7.698, 5.417, 8.955], [2.797, 0.168, 15.674], [2.175, 4.648, 9.717], [6.131, 1.957, 14.299], [7.036, 0.775, 19.164], [6.786, 8.863, 19.936], [1.563, 0.844, 23.126], [1.377, 10.088, 19.33], [6.99, 6.248, 19.14], [3.312, 7.242, 23.558], [3.312, 10.05, 23.499], [6.811, 10.051, 23.506], [6.814, 1.993, 23.557], [3.313, 4.8, 23.504], [1.974, 8.919, 17.84], [5.375, 3.785, 14.12], [1.318, 5.435, 15.564], [8.552, 4.847, 21.55], [8.824, 4.468, 17.569], [8.561, 7.568, 21.743], [8.562, 0.846, 23.129], [5.061, 10.095, 21.545], [2.1, 6.506, 17.845], [10.161, 3.543, 19.859], [5.271, 10.23, 19.528], [-0.197, 8.872, 19.918], [1.563, 6.094, 23.131], [8.324, 7.88, 14.537], [7.995, -0.007, 15.371], [8.551, 10.095, 21.545], [5.628, 8.365, 15.687], [6.81, 4.802, 23.512], [5.061, 4.846, 21.55], [5.064, 0.845, 23.13], [5.197, 3.808, 17.884], [3.35, 2.773, 18.042], [-0.197, 6.174, 19.588], [3.312, 1.99, 23.556], [-0.187, 3.431, 22.031], [6.432, 7.521, 17.38], [1.586, 5.377, 19.491], [1.56, 4.842, 21.548], [5.716, 1.381, 16.352], [3.314, 8.68, 22.028], [1.563, 2.316, 21.739], [5.063, 7.567, 21.745], [1.56, 10.091, 21.544], [8.65, 5.144, 19.479], [-0.11, 2.428, 18.188], [-0.19, 10.05, 23.496], [-0.187, 7.242, 23.556], [3.329, 9.211, 19.936], [1.801, 1.447, 18.488], [-0.187, 8.679, 22.027], [0.323, 2.884, 16.096], [6.812, 3.436, 22.034], [8.556, 9.821, 19.346], [6.814, 7.244, 23.559], [3.313, 3.431, 22.03], [4.747, 6.579, 17.981], [6.75, 2.331, 17.876], [-0.186, 1.991, 23.556], [8.561, 6.097, 23.134], [5.065, 2.318, 21.745], [3.32, 3.867, 19.788], [5.226, 5.118, 19.391], [5.064, 6.096, 23.135], [8.563, 2.319, 21.743], [-0.189, 4.801, 23.502], [10.149, 7.64, 16.494], [4.67, 10.176, 16.026], [4.581, 1.338, 18.646], [1.562, 7.565, 21.741], [8.665, 1.822, 17.38], [6.812, 8.685, 22.031], [9.295, 1.817, 14.999], [8.987, 5.269, 14.916], [3.284, 6.517, 19.995], [4.89, 9.106, 17.909], [10.077, 0.662, 19.142], [6.257, 8.636, 13.619], [2.956, 3.259, 16.132], [8.085, 8.874, 17.553], [1.405, 0.129, 13.371], [5.291, 0.037, 14.199], [10.082, 3.002, 11.554], [8.988, 9.143, 15.807], [6.892, 3.682, 19.796], [7.771, 9.713, 12.653], [7.842, 1.777, 13.42], [7.625, 0.604, 11.731], [1.272, 7.192, 16.242], [9.6, 1.079, 11.423], [0.049, 10.333, 15.529], [7.31, 10.185, 10.14], [1.428, 4.036, 17.918], [0.628, 10.442, 11.734], [3.348, 7.733, 18.582]]}, "run_times": ["melt and quench of 2 cells with the learned potential PET-MAD, 64 runs (167 atoms): 2,076 to 5,847 s each on 4 vCPUs (AMD EPYC, Intel Xeon).", "r²SCAN relaxation, 128 runs (167 atoms): 122 to 1,165 s each on 16 vCPUs (AMD EPYC, Intel Xeon).", "HSE06 single point, 4 runs (167 atoms): 754 to 1,381 s each on 16 vCPUs (Intel Xeon)."]}